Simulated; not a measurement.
{"formula": "VWN", "space_group": "P4/nmm", "property": "relaxed structure and formation energy", "method": {"name": "r²SCAN", "program": "dft", "known_error": "On compounds other than oxides and halides in our tests, it missed measured formation enthalpies by 0.06 eV per atom and volumes by 1.6% on average. Its competing phases and elements may have used any of our builds. Put on one zero, their energies agreed within 0.13 meV per atom in nine of ten, but about one magnetic run in fifty ended in another state."}, "notes": ["A learned potential took the relaxation's first steps, and DFT finished it. No distortion of lower symmetry was looked for, except any that an order of spins or orbitals brings, so the crystal may be unstable against one.", "The values with spin–orbit coupling rest on a further run, with no atom moved. All the others leave it out.", "The hull is built from a list of measured and predicted phases of these elements, in the same method. Most of those were relaxed by a learned potential and then loosely by DFT, which in a few left the potential's cell as it was.", "In our tests the cohesive energies of 22 transition metals missed by 0.4 eV per atom on average, and a compound carries its elements' errors in proportion.", "The states at the Fermi level are averaged over about 0.1 eV.", "The formation energy is relative to bcc V, bcc W and N₂ molecules.", "Our list of phases has no other structure of this formula, so none was compared."], "values": {"formation_energy_eV_per_atom": -0.711, "energy_above_hull_meV_per_atom": 192, "cohesive_energy_eV_per_atom": 6.52, "band_gap_eV": 0.0, "states_at_fermi_level_per_eV_per_atom": 0.41, "unenhanced_sommerfeld_coefficient_mJ_per_K2_per_mol_of_atoms": 0.95, "density_g_per_cm3": 12.41, "volume_Å3_per_atom": 11.1, "magnetic_order": "none", "formation_energy_with_spin_orbit_eV_per_atom": -0.705, "band_gap_with_spin_orbit_eV": 0.0, "states_at_fermi_level_with_spin_orbit_per_eV_per_atom": 0.43, "dimensions_of_bonding": 3, "is_polar": false, "nearest_neighbours_Å": {"V–N": 2.06, "W–N": 2.06}, "neighbours": {"V": "5 N (4 at 2.06 and 1 at 2.13 Å), 4 W at 2.76 Å and 8 V (4 at 2.90 and 4 at 3.11 Å)", "W": "1 N at 2.06 Å, 4 V at 2.76 Å and 8 W (4 at 2.79 and 4 at 2.90 Å)", "N": "1 W at 2.06 Å and 5 V (4 at 2.06 and 1 at 2.13 Å) [NWV₅ octahedron, angles 84 to 96°]"}, "lowest_mixture_of_other_formulas": [{"formula": "VN", "space_group": "P-6m2", "share_of_atoms": 0.667, "formation_energy_eV_per_atom": -1.355, "structure_is_from": "the Materials Project"}, {"formula": "W", "share_of_atoms": 0.333}], "energy_above_that_mixture_meV_per_atom": 192}, "structure": {"origin_choice": 2, "cell": {"a": 2.899, "c": 7.923}, "sites": [["V", "2c", 0.25, 0.25, 0.1472], ["W", "2c", 0.25, 0.25, 0.6193], ["N", "2c", 0.25, 0.25, 0.8789]], "relaxed_in": "r²SCAN", "before_relaxation": {"source": "a calculated one from the Alexandria database", "space_group": "P4/nmm", "origin_choice": 2, "cell": {"a": 2.916, "c": 7.993}, "sites": [["V", "2c", 0.25, 0.25, 0.1442], ["W", "2c", 0.25, 0.25, 0.6193], ["N", "2c", 0.25, 0.25, 0.8785]]}}, "notes_on_the_results": {"notes": ["Through its 5 N, V shares edges with 8 V, and corners with 4 V (V–N–V 168°). That count leaves out W.", "No lower state came from starting with parallel or opposed spins. The first, coarse run had moments, which died in the relaxation."]}, "run_times": {"relaxation_and_ground_state": ["The learned potential PET-OMat, first guess at the structure, which DFT may not use (6 atoms): 8 s on 4 vCPUs (Intel Xeon).", "r²SCAN single point, 11 runs: from 7 s (6 atoms, 432 k-points, light settings) to 37 s (12 atoms, 288 k-points, spin-polarised, light settings) on 4 vCPUs (Intel Xeon), summing to 3.1 min.", "r²SCAN single point (12 atoms, 216 k-points, spin-polarised, light settings): 17 s on 16 vCPUs (Intel Xeon).", "r²SCAN relaxation, 2 runs (6 atoms, 588 k-points, spin-polarised, 8 steps): 11 to 19 s each on 16 vCPUs (Intel Xeon).", "r²SCAN single point with band energies (6 atoms, 726 k-points, bands at 288 k-points): 17 s on 4 vCPUs (Intel Xeon).", "r²SCAN single point with density of states (6 atoms, 288 k-points, 2,304-point k-mesh for the density of states): 17 s on 4 vCPUs (Intel Xeon).", "r²SCAN+SOC single point with density of states (6 atoms, 288 k-points, 2,304-point k-mesh for the density of states): 10 s on 16 vCPUs (Intel Xeon).", "Together these used 30 vCPU-minutes."]}}